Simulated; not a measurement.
{"formula": "Ni7Pd", "space_group": "P-6m2", "property": "optical response and colour of a metal", "method": {"name": "r²SCAN", "program": "dft", "known_error": "In our tests on 21 metals, its reflectance near 633 nm missed the measured one by 4 percentage points in the median, but by 19 to 28 in copper, TiN and AuAl₂, and in an earlier test by 38 in VN."}, "notes": ["The spectrum is that of independent particles, without local fields or spin–orbit coupling. The free electrons' damping isn't calculated, but taken as 0.1 eV. The transitions between bands are smeared by 0.1 eV, and their lifetimes, which would smooth peaks and dips, are left out.", "A reflectance is a flat surface's at normal incidence, and the colour is that of its mirror reflection in daylight. They and ε are means over polarisations. The film is free-standing and has that mean ε, and the sunlight is AM1.5G. The sphere is far smaller than the wavelength, and a value for a range is a mean over photon energy.", "These are the figures of the magnetic order that is given, and can change much with that order. The plasma energy and colour can be far off if the moments are false.", "The lowest plasmon is taken as the first energy at which ε₁ rises through zero with an ε₂ under 2, or under 5 if that zero is sharp.", "The remaining notes are on the crystal's structure and ground state.", "r²SCAN can give a metal moments that are too large, or that the real one lacks, and can choose the wrong order."], "caution": "The crystal's structure or ground state is in some doubt; see the notes after the results.", "values": {"unscreened_plasma_energy_of_free_electrons_eV": 6.36, "least_unscreened_plasma_energy_over_polarisations_eV": 6.07, "polarisation_of_plasmon_and_onset": "none, as they are those of the mean ε", "lowest_plasmon_eV": null, "interband_onset_eV": null, "reflectance_percent": {"450 nm": 66, "550 nm": 69, "633 nm": 71, "650 nm": 72}, "permittivity_at_633_nm": {"ε1": -16, "ε2": 21}, "interband_ε2": {"0.5 eV": 49, "0.75 eV": 31, "1 eV": 36, "1.25 eV": 42, "1.5 eV": 34, "2 eV": 20, "3 eV": 11, "5 eV": 5.2}, "plasmonic_quality_−ε1/ε2_at_633_nm": 0.76, "colour_CIELAB": {"L*": 87, "a*": 0, "b*": 3, "C*": 3}, "sunlight_absorbed_by_an_opaque_piece_percent": 27, "daylight_through_a_10_nm_film_percent": 21, "width_of_hyperbolic_range_eV": 0.0, "absorption_of_a_small_sphere_in_water_um2_per_um3": {"400 to 700 nm": 14, "700 to 1350 nm": 3.4}, "mean_interband_ε2_from_800_to_2500_nm": 37}, "structure": {"cell": {"a": 4.989, "c": 4.154}, "sites": [["Ni", "1a", 0, 0, 0], ["Ni", "3j", 0.5042, 0.4958, 0], ["Ni", "3k", 0.833, 0.167, 0.5], ["Pd", "1d", "1/3", "2/3", 0.5]], "relaxed_in": "r²SCAN", "starting_structure": "a calculated one from the Alexandria database"}, "ground_state": {"method": "r²SCAN", "program": "dft", "energy_above_hull_meV_per_atom": 84, "magnetic_order": "ferromagnetic"}, "notes_on_the_results": {"notes": ["The free electrons' plasma energy is 6.36 eV (6.5 across c and 6.1 along c). The mean ε₁ first rises through zero at 8.27 eV, but with an ε₂ of 2.3 that is too damped to count as a plasmon. With such a loss a zero counts only if its width is under a fifth of its energy, and this one's width is 4.12 eV. The mean ε has no plasmon up to 24 eV.", "Up to 8 eV, the mean ε₂ of the transitions between bands has a local peak of 42 at 1.2 eV. It is already over 1 at 0.3 eV, the lowest energy that is looked at, so no onset is given.", "At 633 nm, by axis, ε is −21 + 20i across c and −6.7 + 23i along c. Depending on the polarisation, it reflects 76% across c and 62% along c, a contrast of 14 points.", "The absorption of a small sphere of it in water has no strong, clear peak between 0.5 and 5 eV, but rises to 91 μm² per μm³ by 5 eV. The sphere's plasmon needs ε₁ near −3.5 and a small ε₂.", "The remaining notes are on the crystal's structure and ground state.", "Another structure of this formula, one from Alexandria in space group Fm-3m, lies 43 meV per atom below the crystal."]}, "run_times": {"this_property": ["r²SCAN single point with independent-particle optics (8 atoms, 1,200 k-points, 148 bands, k·p interpolation between the k-points, spin-polarised): 5.3 min on 4 vCPUs (AMD EPYC)."]}}